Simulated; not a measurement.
{"formula": "Ba8CuN2", "space_group": "C2/m", "property": "Bader charges", "method": {"name": "r²SCAN+rVV10, with Bader's analysis of the density", "program": "our DFT code", "known_error": "In our tests on over 100 crystals, our DFT code's and VASP's mean charges of an element differed by 0.01 e in the median, and by about 0.3 e at most, in perchlorates, where our DFT code's match a calculation with all the electrons."}, "notes": ["Sites are numbered by element in the order of the structure's list, and are given only where an element's atoms differ by 0.05 e or more.", "A Bader charge is not an oxidation state: in a salt it's usually smaller, and in an alloy it also counts how the atoms share the space.", "Our own script averages the atoms' charges, and gives any maximum of the density on a bond between two like atoms of a non-metal or metalloid to those atoms.", "Electrons between the atoms, as in an electride, count as an atom's unless the density has a maximum there.", "The remaining notes are on the crystal's structure and ground state.", "r²SCAN+rVV10 can give a metal moments that are too large, or that the real one lacks, and can choose the wrong order."], "caution": "The crystal's structure or ground state is in some doubt; see the notes after the results.", "values": {"mean_charges_e": {"Ba": 0.64, "Cu": -1.34, "N": -1.87}, "charges_of_unlike_sites_e": {"Ba1": 0.55, "Ba2": 0.63, "Ba3": 0.68}, "mean_basin_volumes_Å3": {"Ba": 57.9, "Cu": 44.5, "N": 25.1}}, "structure": {"cell": {"a": 14.382, "b": 10.768, "c": 7.206, "beta": 90.02}, "sites": [["Ba", "4i", 0.1784, 0, 0.2972], ["Ba", "4i", 0.3607, 0, 0.7404], ["Ba", "8j", 0.1153, 0.1909, 0.7545], ["Cu", "2a", 0, 0, 0], ["N", "4i", 0.1964, 0, 0.6413]], "relaxed_in": "r²SCAN+rVV10", "starting_structure": "a calculated one from the Alexandria database"}, "ground_state": {"method": "r²SCAN+rVV10", "program": "our DFT code", "energy_above_hull_meV_per_atom": 65, "magnetic_order": "ferromagnetic", "kind_of_order_is_decided_in_this_method": false}, "notes_on_the_results": {"notes": ["The remaining notes are on the crystal's structure and ground state.", "The magnetic order is undecided, since no order with opposed spins was tried."]}, "run_times": {"this_property": ["Our DFT code, r²SCAN+rVV10 single point with Bader charges (11 atoms, 180 k-points, spin-polarised): 17 min on 16 vCPUs (AMD EPYC)."]}}